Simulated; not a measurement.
{"formula": "Ca2Fe3Sb(PO4)6", "space_group": "R3", "property": "refractive index and optical absorption", "method": {"name": "r²SCAN+U by independent particles, moved to HSE06's gap, without excitons, local fields, phonons or spin–orbit coupling", "program": "dft", "known_error": "We have no test on magnets, and in our tests on 54 other crystals with direct gaps over 1.2 eV, it missed the refractive index measured below the gap by 3% on average."}, "notes": ["In a magnet one shift for all transitions is crude, and those within an ion's own shell, which colour many such crystals, are missing. If p, d or f levels of Sb form a band edge, spin–orbit coupling mixes them, which can brighten a weak or forbidden transition, though not one that parity forbids, and can shrink the spread between polarisations.", "The onsets share the error of HSE06's gap. In our tests on 44 magnetic insulators of 3d metals, HSE06 missed the measured gap, mostly an edge of absorption, by 0.7 eV on average, and was usually too wide.", "The remaining notes are on the crystal's structure and ground state.", "In our tests on oxides, the gap in r²SCAN with a U missed measured ones by 0.5 eV on average, and was about as often too wide as too narrow.", "r²SCAN+U can choose the wrong magnetic order, or give one to a crystal that really has none."], "values": {"refractive_index_at_long_wavelengths": 1.71, "electronic_permittivity": 2.91, "refractive_index_at_589_nm": 1.74, "refractive_index_at_589_nm_by_polarisation": {"across c": 1.73, "along c": 1.75}, "birefringence_at_long_wavelengths": 0.019, "birefringence_at_589_nm": 0.016, "abbe_number": 28, "onset_of_direct_absorption_at_1_per_μm_eV": 4.1, "onset_above_band_gap_eV": 0.17, "onset_of_direct_absorption_at_10_per_μm_eV": 4.41, "direct_absorption_at_589_nm_per_μm": 0, "efficiency_of_an_ideal_solar_cell_0.5_μm_thick_by_direct_absorption_percent": 0.0}, "structure": {"cell": {"a": 8.589, "c": 21.857}, "sites": [["Ca", "3a", 0, 0, -0.0007], ["Ca", "3a", 0, 0, 0.4941], ["Fe", "3a", 0, 0, 0.1422], ["Fe", "3a", 0, 0, 0.3468], ["Fe", "3a", 0, 0, 0.6404], ["Sb", "3a", 0, 0, 0.8478], ["P", "9b", 0.001, 0.2908, 0.2436], ["P", "9b", 0.0418, 0.6689, 0.4096], ["O", "9b", 0.0105, 0.2014, 0.1853], ["O", "9b", 0.0066, 0.8117, 0.6867], ["O", "9b", 0.0269, 0.1838, 0.9093], ["O", "9b", 0.0199, 0.8345, 0.4112], ["O", "9b", 0.15, 0.6889, 0.4701], ["O", "9b", 0.1466, 0.4598, 0.9686], ["O", "9b", 0.1603, 0.4825, 0.2442], ["O", "9b", 0.1701, 0.6957, 0.7455]], "relaxed_in": "r²SCAN+U (U = 2.5 eV on Fe)", "starting_structure": "a calculated one from the Materials Project"}, "ground_state": {"method": "r²SCAN+U", "program": "dft", "energy_above_hull_meV_per_atom": 9, "magnetic_order": "ferrimagnetic"}, "notes_on_the_results": {"notes": ["Every transition is moved up by 1.17 eV, which makes the least direct gap 3.94 eV, as in HSE06. That is also its band gap, to within 0.02 eV.", "The transition across r²SCAN+U's least direct gap, at Γ, is weak: its Kane energy 2|p|²/m is 0.06 eV, as a mean over polarisations (0.09 across c and 0.00 along c). That is summed over the 3 transitions within about 0.03 eV of the lowest. The first transition at that point whose mean Kane energy is 1 eV or more lies 2.72 eV higher.", "Some polarisation reaches 1 per μm at 3.98 eV, and at 4.23 eV all of them do, a spread of 0.24 eV. By axis, it is first reached at 3.98 eV across c and 4.23 eV along c.", "Up to 11 eV, the mean ε₂, smoothed, has peaks of 1.7 at 4.7 eV and 1.7 at 5.4 eV."]}, "run_times": {"this_property": ["HSE06 single point with band energies (36 atoms, 16 k-points, bands at 3 k-points, spin-polarised): 2.8 min on 16 vCPUs (AMD EPYC).", "r²SCAN+U single point with independent-particle optics, 2 runs (36 atoms, 98 k-points, spin-polarised): 1.7 min (1 k-point for the optics, 80 empty bands) and 13 min (127 empty bands) on 16 vCPUs (AMD EPYC).", "Together these used 4.7 vCPU-hours."]}}